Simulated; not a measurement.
{"formula": "Ba2CaSb2", "space_group": "Ibam", "property": "electric field gradients and quadrupole couplings", "method": {"name": "r²SCAN+rVV10", "program": "dft", "known_error": "In our tests on 74 crystals, 83 quadrupole couplings of various elements lay typically 10% from the measured ones, and within 25% four times in five, though small ones can be far off."}, "notes": ["The gradients are for atoms at rest. Vzz is the tensor's principal value of largest size. A coupling is the size of eQVzz/h, for the isotope's tabulated quadrupole moment Q (Stone, IAEA, INDC(NDS)-0833, 2021).", "Spin–orbit coupling is left out, which can move the gradients at and beside Sb. In our tests it moved some heavy elements' by next to nothing, and Bi's in Bi₂Se₃ by over half.", "The remaining notes are on the crystal's structure and ground state.", "Without spin–orbit coupling, a narrow gap in r²SCAN+rVV10 of a compound of Sb, Te, Hg or Tl can be too wide as well as too narrow."], "caution": "Some of these results are doubtful; see the notes after them.", "structure": {"cell": {"a": 8.296, "b": 13.896, "c": 7.213}, "sites": [["Ba", "8j", 0.1546, 0.3558, 0], ["Ca", "4a", 0, 0, 0.25], ["Sb", "8j", 0.2383, 0.112, 0]], "relaxed_in": "r²SCAN+rVV10", "starting_structure": "a calculated one from the Open Quantum Materials Database"}, "values": {"sites": {"Ba": {"Vzz_1e21_V_per_m2": -7.96, "asymmetry": 0.71, "isotope": "137Ba", "quadrupole_coupling_size_MHz": 45.4, "highest_NQR_line_MHz": 24.5}, "Ca": {"Vzz_1e21_V_per_m2": 1.57, "asymmetry": 0.25, "isotope": "43Ca", "quadrupole_coupling_size_MHz": 1.55, "highest_NQR_line_MHz": 0.33}, "Sb": {"Vzz_1e21_V_per_m2": 3.4, "asymmetry": 0.9, "Vzz_axis": "at 66° to its shortest bond (to Ca)", "isotope": "121Sb", "quadrupole_coupling_size_MHz": 44.7, "highest_NQR_line_MHz": 12.0}}}, "ground_state": {"method": "r²SCAN+rVV10", "program": "dft", "energy_above_hull_meV_per_atom": 30, "magnetic_order": "none"}, "notes_on_the_results": {"notes": ["By Löwdin's projections, Sb's p orbital along the axis of Vzz holds 1.38 electrons, and the two across it 1.38 each on average. These counts move charge from anions to cations, so they compare only between sites with like neighbours, and to about 0.03 electron. In our tests an imbalance of under 0.2 electron followed the gradient poorly.", "Where the asymmetry is near 1, Vzz's sign and axis say little.", "The remaining notes are on the crystal's structure and ground state.", "Another structure of this formula, one from Alexandria in space group P2_1/c, lies 16 meV per atom below the crystal."]}, "run_times": {"this_property": ["r²SCAN+rVV10 single point with electric field gradients (10 atoms, 5×5×5 k-mesh): 28 s on 4 vCPUs (AMD EPYC).", "r²SCAN+rVV10 single point (10 atoms, 5×5×5 k-mesh): 41 s on 4 vCPUs (AMD EPYC).", "Together these used 4.6 vCPU-minutes."]}}